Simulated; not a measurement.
{"formula": "Ba2Au4In3Ga", "space_group": "P-4m2", "property": "electric field gradients and quadrupole couplings", "method": {"name": "r²SCAN", "program": "dft", "known_error": "These runs use's own PAW data, which differ from the ground state's."}, "notes": ["The gradients are for atoms at rest. Vzz is the tensor's principal value of largest size. A coupling is the size of eQVzz/h, for the isotope's tabulated quadrupole moment Q (Stone, IAEA, INDC(NDS)-0833, 2021). A site's number counts its element's sites in the structure's order.", "Spin–orbit coupling is left out, which can move the gradients at and beside Au and In. In our tests it moved some heavy elements' by next to nothing, and Bi's in Bi₂Se₃ by over half."], "caution": "Some of these results are doubtful; see the notes after them.", "structure": {"cell": {"a": 4.856, "c": 10.861}, "sites": [["Ba", "2g", 0, 0.5, 0.2502], ["Au", "1a", 0, 0, 0], ["Au", "1b", 0.5, 0.5, 0], ["Au", "2g", 0, 0.5, 0.6203], ["In", "1c", 0.5, 0.5, 0.5], ["In", "2g", 0, 0.5, 0.876], ["Ga", "1d", 0, 0, 0.5]], "relaxed_in": "r²SCAN", "starting_structure": "a calculated one from the Alexandria database"}, "values": {"sites": {"Ba": {"Vzz_1e21_V_per_m2": 1.17, "asymmetry": 0.11, "isotope": "137Ba", "quadrupole_coupling_size_MHz": 6.66, "highest_NQR_line_MHz": 3.34}, "Au1": {"Vzz_1e21_V_per_m2": 7.08, "asymmetry": 0.0, "Vzz_axis": "along c", "isotope": "197Au", "quadrupole_coupling_size_MHz": 93.6, "highest_NQR_line_MHz": 46.8}, "Au2": {"Vzz_1e21_V_per_m2": 6.81, "asymmetry": 0.0, "Vzz_axis": "along c", "isotope": "197Au", "quadrupole_coupling_size_MHz": 90.1, "highest_NQR_line_MHz": 45.0}, "Au3": {"Vzz_1e21_V_per_m2": -1.03, "asymmetry": 0.83, "Vzz_axis": "at right angles to c", "isotope": "197Au", "quadrupole_coupling_size_MHz": 13.6, "highest_NQR_line_MHz": 7.55}, "In1": {"Vzz_1e21_V_per_m2": -2.69, "asymmetry": 0.0, "isotope": "115In", "quadrupole_coupling_size_MHz": 50.3, "highest_NQR_line_MHz": 8.38}, "In2": {"Vzz_1e21_V_per_m2": -1.33, "asymmetry": 0.03, "isotope": "115In", "quadrupole_coupling_size_MHz": 24.9, "highest_NQR_line_MHz": 4.15}, "Ga": {"Vzz_1e21_V_per_m2": -1.6, "asymmetry": 0.0, "isotope": "69Ga", "quadrupole_coupling_size_MHz": 6.61, "highest_NQR_line_MHz": 3.3}}}, "ground_state": {"method": "r²SCAN", "program": "dft", "energy_above_hull_meV_per_atom": 28, "magnetic_order": "none"}, "notes_on_the_results": {"notes": ["At Au3, a coarser mesh of k-points changes the gradient by 19%.", "By Löwdin's projections in the DFT code, Au1's d orbitals hold 9.67 electrons, and dxy + dx²−y² − (dxz + dyz)/2 − dz² is 0.00, with z along the axis of Vzz; Au2's d orbitals hold 9.67 electrons, and dxy + dx²−y² − (dxz + dyz)/2 − dz² is 0.00, with z along the axis of Vzz; Au3's d orbitals hold 9.61 electrons, and dxy + dx²−y² − (dxz + dyz)/2 − dz² is +0.01, with z along the axis of Vzz. These counts move charge from anions to cations, so they compare only between sites with like neighbours, and to about 0.03 electron. A positive imbalance makes Vzz more positive, but uneven p orbitals, which aren't counted, often outweigh it.", "The gradient at Au1, Au2 and Au3 is less sure than the known error says. Those of linear gold(I) were 11 to 38% too small, and those of square-planar gold(III) up to 1.9 mm/s off, most of all where the measured one is near zero.", "At Ba, In1, In2 and Ga, a coarser mesh of k-points may change the gradient by up to a quarter, or by 0.04 × 10²¹ V/m² where it is small.", "Where the asymmetry is near 1, Vzz's sign and axis say little."]}, "run_times": {"this_property": ["r²SCAN single point with electric field gradients (10 atoms, 1,568 k-points): 5.5 min on 4 vCPUs (Intel Xeon).", "r²SCAN single point with electric field gradients on a coarser k-mesh as a check (10 atoms, 726 k-points): 62 s on 4 vCPUs (Intel Xeon).", "r²SCAN single point (10 atoms, 384 k-points): 42 s on 4 vCPUs (AMD EPYC).", "Together these used 29 vCPU-minutes."]}}